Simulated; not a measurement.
{"series": "Binding of C₃H₂O₄²⁻, to give M(III) with 2 × malonate, at a net charge of −1", "what_changes": "the element M", "about": "These values are gathered from the members' own records, and the series may have further members that aren't given here. A pair of members is compared in the methods that have both. The methods disagree on it if two put it in opposite orders, each by more than any stated margin, and it's otherwise too close to tell if one is within that margin. Signs are counted likewise. A percentage is null where the mean size is within the margin. Agreement between methods doesn't show that they're right.", "quantities": [{"quantity": "log₁₀ K of binding, with 12 outer waters", "methods_and_checks": ["Single points in def2-TZVPD and SMD water, with any CCSD(T) in a local approximation (DLPNO) and near its basis limit, on B3LYP-D4's structures and vibrations of the lowest forms that a learned potential proposed, at 25 °C. Any CCSD(T) has ωB97M-V's outer waters. All methods share their arrangements, which scatter by about 6 kJ/mol a solute, so small differences between members may be chance. Against 553 binding constants that were measured, or follow from measured constants, ωB97M-V's values with 12 outer waters were 2.5 powers of ten off on average (50% of their mean size), with a mean error of +1.8. The other methods' average misses were: PBE0-D3(BJ) 3.3, r²SCAN-D4 2.9, CCSD(T) 2.5 (on 131). Between like-charged cases that differ only in the ion or the ligand, the 2741 changes were off by 67% of their measured mean size, and 92% of the 1754 of a power of ten or more had the right sign. Within one oxidation state, the 2708 changes were off by 67% of their measured mean size, and 92% of the 1736 of a power of ten or more had the right sign. The check of ωB97M-V, whose marks were 2 powers of ten, 50% and 85%, was missed."], "members": [{"member": "Al", "note": "[Al(C₃H₂O₄)(H₂O)₄]⁺ + C₃H₂O₄²⁻ ⇌ [Al(C₃H₂O₄)₂(H₂O)₂]⁻ + 2 H₂O.", "ωB97M-V": 8.3, "PBE0-D3(BJ)": 7.7, "r²SCAN-D4": 7.1, "CCSD(T)": 8.5}, {"member": "Sc", "note": "[Sc(C₃H₂O₄)(H₂O)₄]⁺ + C₃H₂O₄²⁻ ⇌ [Sc(C₃H₂O₄)₂(H₂O)₂]⁻ + 2 H₂O.", "ωB97M-V": 4.4, "PBE0-D3(BJ)": 5.3, "r²SCAN-D4": 4.4}, {"member": "Cr", "note": "[Cr(C₃H₂O₄)(H₂O)₄]⁺ + C₃H₂O₄²⁻ ⇌ [Cr(C₃H₂O₄)₂(H₂O)₂]⁻ + 2 H₂O.", "ωB97M-V": 6.2, "PBE0-D3(BJ)": 6.2, "r²SCAN-D4": 5.3}, {"member": "Fe", "note": "[Fe(C₃H₂O₄)(H₂O)₄]⁺ + C₃H₂O₄²⁻ ⇌ [Fe(C₃H₂O₄)₂(H₂O)₂]⁻ + 2 H₂O.", "ωB97M-V": 7.5, "PBE0-D3(BJ)": 8.2, "r²SCAN-D4": 7.3}, {"member": "Co", "note": "[Co(C₃H₂O₄)(H₂O)₄]⁺ + C₃H₂O₄²⁻ ⇌ [Co(C₃H₂O₄)₂(H₂O)₂]⁻ + 2 H₂O. Its record lists a doubt.", "ωB97M-V": 7.2, "PBE0-D3(BJ)": 7.7, "r²SCAN-D4": 7.4}, {"member": "Ga", "note": "[Ga(C₃H₂O₄)(H₂O)₄]⁺ + C₃H₂O₄²⁻ ⇌ [Ga(C₃H₂O₄)₂(H₂O)₂]⁻ + 2 H₂O.", "ωB97M-V": 8.6, "PBE0-D3(BJ)": 8.4, "r²SCAN-D4": 7.6}, {"member": "Y", "note": "[Y(C₃H₂O₄)(H₂O)₅]⁺ + C₃H₂O₄²⁻ ⇌ [Y(C₃H₂O₄)₂(H₂O)₅]⁻.", "ωB97M-V": 3.4, "PBE0-D3(BJ)": 1.8, "r²SCAN-D4": 3.3}, {"member": "Ru", "note": "[Ru(C₃H₂O₄)(H₂O)₄]⁺ + C₃H₂O₄²⁻ ⇌ [Ru(C₃H₂O₄)₂(H₂O)₂]⁻ + 2 H₂O.", "ωB97M-V": 6.4, "PBE0-D3(BJ)": 7.6, "r²SCAN-D4": 6.4}, {"member": "In", "note": "[In(C₃H₂O₄)(H₂O)₄]⁺ + C₃H₂O₄²⁻ ⇌ [In(C₃H₂O₄)₂(H₂O)₂]⁻ + 2 H₂O. Its record lists a doubt.", "ωB97M-V": 7.1, "PBE0-D3(BJ)": 6.9, "r²SCAN-D4": 5.7}, {"member": "La", "note": "[La(C₃H₂O₄)(H₂O)₈]⁺ + C₃H₂O₄²⁻ ⇌ [La(C₃H₂O₄)₂(H₂O)₇]⁻ + H₂O.", "ωB97M-V": 1.0, "PBE0-D3(BJ)": 0.2, "r²SCAN-D4": 0.7}, {"member": "Ce", "note": "[Ce(C₃H₂O₄)(H₂O)₈]⁺ + C₃H₂O₄²⁻ ⇌ [Ce(C₃H₂O₄)₂(H₂O)₄]⁻ + 4 H₂O.", "ωB97M-V": 4.5, "PBE0-D3(BJ)": 7.7, "r²SCAN-D4": 4.7}, {"member": "Au", "note": "[Au(C₃H₃O₄)(OH)(H₂O)₂]⁺ + C₃H₂O₄²⁻ ⇌ [Au(C₃H₂O₄)₂]⁻ + 3 H₂O.", "ωB97M-V": 7.4, "PBE0-D3(BJ)": 6.7, "r²SCAN-D4": 6.1, "CCSD(T)": 10.1}], "agreement": {"margin": 0.5, "all methods": {"on_each_member's_sign": {"agree": 11, "disagree": 0, "too_close_to_tell": 1}, "on_each_pair's_order": {"agree": 39, "disagree": 6, "too_close_to_tell": 21}}, "PBE0-D3(BJ) against ωB97M-V": {"on_each_member's_sign": {"agree": 11, "disagree": 0, "too_close_to_tell": 1}, "on_each_pair's_order": {"agree": 42, "disagree": 5, "too_close_to_tell": 19}, "mean_difference": 0.2, "mean_absolute_difference_as_percent_of_the_mean_size": 14.7, "mean_absolute_difference_in_changes_between_members_as_percent_of_their_mean_size": 54.2}, "r²SCAN-D4 against ωB97M-V": {"on_each_member's_sign": {"agree": 12, "disagree": 0}, "on_each_pair's_order": {"agree": 50, "disagree": 1, "too_close_to_tell": 15}, "mean_difference": -0.5, "mean_absolute_difference_as_percent_of_the_mean_size": 9.4, "mean_absolute_difference_in_changes_between_members_as_percent_of_their_mean_size": 28.0}, "CCSD(T) against ωB97M-V": {"on_each_member's_sign": {"agree": 2, "disagree": 0}, "on_each_pair's_order": {"agree": 0, "disagree": 1}, "mean_difference": 1.45, "mean_absolute_difference_as_percent_of_the_mean_size": 18.5, "mean_absolute_difference_in_changes_between_members_as_percent_of_their_mean_size": 277.8}}}, {"quantity": "log₁₀ K of binding, with no outer waters", "methods_and_checks": ["Single points in def2-TZVPD and SMD water, with any CCSD(T) in a local approximation (DLPNO) and near its basis limit, on B3LYP-D4's structures and vibrations of the lowest forms that a learned potential proposed, at 25 °C. Each species' form was chosen by ωB97M-V, allowing for outer waters, and so needn't be its lowest without them, or in another method. Against 553 binding constants that were measured, or follow from measured constants, ωB97M-V's values with no outer waters were 9.3 powers of ten off on average (185% of their mean size), with a mean error of +9.3. The other methods' average misses were: PBE0-D3(BJ) 10.0, r²SCAN-D4 10.1, LC-ωPBE-D3(BJ) 10.4, CCSD(T) 9.1 (on 188). Between like-charged cases that differ only in the ion or the ligand, the 2741 changes were off by 121% of their measured mean size, and 93% of the 1754 of a power of ten or more had the right sign. Within one oxidation state, the 2708 changes were off by 120% of their measured mean size, and 93% of the 1736 of a power of ten or more had the right sign. The check of ωB97M-V, whose marks were 2 powers of ten, 50% and 85%, was missed."], "members": [{"member": "Al", "note": "[Al(C₃H₂O₄)(H₂O)₄]⁺ + C₃H₂O₄²⁻ ⇌ [Al(C₃H₂O₄)₂(H₂O)₂]⁻ + 2 H₂O.", "ωB97M-V": 19.8, "PBE0-D3(BJ)": 19.8, "r²SCAN-D4": 19.6, "LC-ωPBE-D3(BJ)": 20.1, "CCSD(T)": 20.1}, {"member": "Sc", "note": "[Sc(C₃H₂O₄)(H₂O)₄]⁺ + C₃H₂O₄²⁻ ⇌ [Sc(C₃H₂O₄)₂(H₂O)₂]⁻ + 2 H₂O.", "ωB97M-V": 17.0, "PBE0-D3(BJ)": 17.3, "r²SCAN-D4": 17.5, "LC-ωPBE-D3(BJ)": 17.2}, {"member": "Cr", "note": "[Cr(C₃H₂O₄)(H₂O)₄]⁺ + C₃H₂O₄²⁻ ⇌ [Cr(C₃H₂O₄)₂(H₂O)₂]⁻ + 2 H₂O.", "ωB97M-V": 20.3, "PBE0-D3(BJ)": 20.6, "r²SCAN-D4": 21.1, "LC-ωPBE-D3(BJ)": 20.8}, {"member": "Fe", "note": "[Fe(C₃H₂O₄)(H₂O)₄]⁺ + C₃H₂O₄²⁻ ⇌ [Fe(C₃H₂O₄)₂(H₂O)₂]⁻ + 2 H₂O.", "ωB97M-V": 19.3, "PBE0-D3(BJ)": 19.6, "r²SCAN-D4": 19.9, "LC-ωPBE-D3(BJ)": 19.7}, {"member": "Co", "note": "[Co(C₃H₂O₄)(H₂O)₄]⁺ + C₃H₂O₄²⁻ ⇌ [Co(C₃H₂O₄)₂(H₂O)₂]⁻ + 2 H₂O. Its record lists a doubt.", "ωB97M-V": 21.9, "PBE0-D3(BJ)": 21.9, "r²SCAN-D4": 22.9, "LC-ωPBE-D3(BJ)": 22.3}, {"member": "Ga", "note": "[Ga(C₃H₂O₄)(H₂O)₄]⁺ + C₃H₂O₄²⁻ ⇌ [Ga(C₃H₂O₄)₂(H₂O)₂]⁻ + 2 H₂O.", "ωB97M-V": 20.4, "PBE0-D3(BJ)": 20.3, "r²SCAN-D4": 20.4, "LC-ωPBE-D3(BJ)": 20.7}, {"member": "Y", "note": "[Y(C₃H₂O₄)(H₂O)₅]⁺ + C₃H₂O₄²⁻ ⇌ [Y(C₃H₂O₄)₂(H₂O)₅]⁻.", "ωB97M-V": 9.1, "PBE0-D3(BJ)": 8.6, "r²SCAN-D4": 10.7, "LC-ωPBE-D3(BJ)": 7.5}, {"member": "Ru", "note": "[Ru(C₃H₂O₄)(H₂O)₄]⁺ + C₃H₂O₄²⁻ ⇌ [Ru(C₃H₂O₄)₂(H₂O)₂]⁻ + 2 H₂O.", "ωB97M-V": 21.7, "PBE0-D3(BJ)": 22.0, "r²SCAN-D4": 22.7, "LC-ωPBE-D3(BJ)": 21.7}, {"member": "In", "note": "[In(C₃H₂O₄)(H₂O)₄]⁺ + C₃H₂O₄²⁻ ⇌ [In(C₃H₂O₄)₂(H₂O)₂]⁻ + 2 H₂O. Its record lists a doubt.", "ωB97M-V": 17.9, "PBE0-D3(BJ)": 17.9, "r²SCAN-D4": 18.1, "LC-ωPBE-D3(BJ)": 18.2}, {"member": "La", "note": "[La(C₃H₂O₄)(H₂O)₈]⁺ + C₃H₂O₄²⁻ ⇌ [La(C₃H₂O₄)₂(H₂O)₇]⁻ + H₂O.", "ωB97M-V": 7.6, "PBE0-D3(BJ)": 8.3, "r²SCAN-D4": 9.1, "LC-ωPBE-D3(BJ)": 7.0}, {"member": "Ce", "note": "[Ce(C₃H₂O₄)(H₂O)₈]⁺ + C₃H₂O₄²⁻ ⇌ [Ce(C₃H₂O₄)₂(H₂O)₄]⁻ + 4 H₂O.", "ωB97M-V": 12.4, "PBE0-D3(BJ)": 12.9, "r²SCAN-D4": 12.0, "LC-ωPBE-D3(BJ)": 14.0}, {"member": "Au", "note": "[Au(C₃H₃O₄)(OH)(H₂O)₂]⁺ + C₃H₂O₄²⁻ ⇌ [Au(C₃H₂O₄)₂]⁻ + 3 H₂O.", "ωB97M-V": 28.2, "PBE0-D3(BJ)": 30.3, "r²SCAN-D4": 31.5, "LC-ωPBE-D3(BJ)": 29.9, "CCSD(T)": 30.9}], "agreement": {"margin": 0.5, "all methods": {"on_each_member's_sign": {"agree": 12, "disagree": 0}, "on_each_pair's_order": {"agree": 59, "disagree": 0, "too_close_to_tell": 7}}, "PBE0-D3(BJ) against ωB97M-V": {"on_each_member's_sign": {"agree": 12, "disagree": 0}, "on_each_pair's_order": {"agree": 60, "disagree": 0, "too_close_to_tell": 6}, "mean_difference": 0.325, "mean_absolute_difference_as_percent_of_the_mean_size": 2.4, "mean_absolute_difference_in_changes_between_members_as_percent_of_their_mean_size": 9.7}, "r²SCAN-D4 against ωB97M-V": {"on_each_member's_sign": {"agree": 12, "disagree": 0}, "on_each_pair's_order": {"agree": 61, "disagree": 0, "too_close_to_tell": 5}, "mean_difference": 0.825, "mean_absolute_difference_as_percent_of_the_mean_size": 5.1, "mean_absolute_difference_in_changes_between_members_as_percent_of_their_mean_size": 16.9}, "LC-ωPBE-D3(BJ) against ωB97M-V": {"on_each_member's_sign": {"agree": 12, "disagree": 0}, "on_each_pair's_order": {"agree": 61, "disagree": 0, "too_close_to_tell": 5}, "mean_difference": 0.292, "mean_absolute_difference_as_percent_of_the_mean_size": 3.7, "mean_absolute_difference_in_changes_between_members_as_percent_of_their_mean_size": 14.1}, "CCSD(T) against ωB97M-V": {"on_each_member's_sign": {"agree": 2, "disagree": 0}, "on_each_pair's_order": {"agree": 1, "disagree": 0}, "mean_difference": 1.5, "mean_absolute_difference_as_percent_of_the_mean_size": 6.2, "mean_absolute_difference_in_changes_between_members_as_percent_of_their_mean_size": 28.6}}}, {"quantity": "the product's shortest bond from the centre to that ligand, in Å", "methods_and_checks": ["B3LYP-D4 in C-PCM water, with no outer waters. Each species' form was chosen by ωB97M-V, allowing for outer waters, and so needn't be its lowest without them, or in another method."], "members": [{"member": "Al", "note": "In [Al(C₃H₂O₄)₂(H₂O)₂]⁻.", "B3LYP-D4": 1.852}, {"member": "Sc", "note": "In [Sc(C₃H₂O₄)₂(H₂O)₂]⁻.", "B3LYP-D4": 2.051}, {"member": "Cr", "note": "In [Cr(C₃H₂O₄)₂(H₂O)₂]⁻.", "B3LYP-D4": 1.936}, {"member": "Fe", "note": "In [Fe(C₃H₂O₄)₂(H₂O)₂]⁻.", "B3LYP-D4": 1.971}, {"member": "Co", "note": "In [Co(C₃H₂O₄)₂(H₂O)₂]⁻.", "B3LYP-D4": 1.869}, {"member": "Ga", "note": "In [Ga(C₃H₂O₄)₂(H₂O)₂]⁻.", "B3LYP-D4": 1.941}, {"member": "Y", "note": "In [Y(C₃H₂O₄)₂(H₂O)₅]⁻.", "B3LYP-D4": 2.294}, {"member": "Ru", "note": "In [Ru(C₃H₂O₄)₂(H₂O)₂]⁻.", "B3LYP-D4": 2.004}, {"member": "In", "note": "In [In(C₃H₂O₄)₂(H₂O)₂]⁻.", "B3LYP-D4": 2.139}, {"member": "La", "note": "In [La(C₃H₂O₄)₂(H₂O)₇]⁻.", "B3LYP-D4": 2.553}, {"member": "Ce", "note": "In [Ce(C₃H₂O₄)₂(H₂O)₄]⁻.", "B3LYP-D4": 2.419}, {"member": "Au", "note": "In [Au(C₃H₂O₄)₂]⁻.", "B3LYP-D4": 2.0}]}]}